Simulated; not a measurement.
{"formula": "BaMg2F6", "space_group": "P4/mmm", "property": "refractive index and optical absorption", "method": {"name": "r²SCAN by independent particles, moved to HSE06's gap, without excitons, local fields, phonons or spin–orbit coupling", "program": "dft", "known_error": "In our tests on 54 crystals with direct gaps over 1.2 eV, it missed the refractive index measured below the gap by 3% on average, while Abbe numbers were about a quarter too high, and absorption near the edge was often only half the measured."}, "notes": ["The onsets rest on HSE06's gap, which is too narrow in such halides, and leave out excitons, which lower a real edge and so take back part of that error. In our tests on five, that gap lay from 1.5 eV under the measured edge of absorption to 0.3 above it.", "The remaining notes are on the crystal's structure and ground state.", "The gap of a halide in r²SCAN is typically 25 to 35% too narrow, by our tests."], "values": {"refractive_index_at_long_wavelengths": 1.42, "electronic_permittivity": 2.03, "refractive_index_at_589_nm": 1.43, "birefringence_at_long_wavelengths": 0.002, "birefringence_at_589_nm": 0.002, "abbe_number": 110, "onset_of_direct_absorption_at_1_per_μm_eV": 9.57, "onset_above_band_gap_eV": 0.18, "onset_of_direct_absorption_at_10_per_μm_eV": 10.13, "direct_absorption_at_589_nm_per_μm": 0, "efficiency_of_an_ideal_solar_cell_0.5_μm_thick_by_direct_absorption_percent": 0.0}, "structure": {"cell": {"a": 3.951, "c": 8.314}, "sites": [["Ba", "1a", 0, 0, 0], ["Mg", "2h", 0.5, 0.5, 0.2761], ["F", "1c", 0.5, 0.5, 0], ["F", "1d", 0.5, 0.5, 0.5], ["F", "4i", 0, 0.5, 0.2277]], "relaxed_in": "r²SCAN", "starting_structure": "a calculated one, made by putting other elements into a structure from the Materials Project or the Crystallography Open Database and relaxing it with the learned potential PET-OMat"}, "ground_state": {"method": "r²SCAN", "program": "dft", "energy_above_hull_meV_per_atom": 44, "magnetic_order": "none"}, "notes_on_the_results": {"notes": ["Every transition is moved up by 1.34 eV, which makes the least direct gap 9.52 eV, as in HSE06. The band gap in HSE06 is 9.39 eV, and without phonons nothing is absorbed between the two.", "The transition across r²SCAN's least direct gap, at Γ, is allowed: its Kane energy 2|p|²/m is 1.96 eV, as a mean over polarisations (2.9 across c and 0.00 along c). That is summed over the 2 transitions within about 0.03 eV of the lowest.", "Some polarisation reaches 1 per μm at 9.55 eV, and at 9.83 eV all of them do, a spread of 0.28 eV. By axis, it is first reached at 9.55 eV across c and 9.83 eV along c.", "Up to 17 eV, the mean ε₂, smoothed, has peaks of 2.5 at 12.7 eV and 1.3 at 15.8 eV."]}, "run_times": {"this_property": ["HSE06 single point with band energies (9 atoms, 75 k-points, bands at 6 k-points): 12 s on 16 vCPUs (AMD EPYC).", "r²SCAN single point with independent-particle optics, 2 runs (9 atoms, 128 k-points): 8 s (1 k-point for the optics, 28 empty bands) and 98 s (39 empty bands) on 4 vCPUs (AMD EPYC).", "Together these used 10 vCPU-minutes."]}}